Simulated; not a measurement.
{"series": "The (20-27)[1-210] symmetric tilt boundary in hcp crystals", "what_changes": "the crystal", "about": "These values are gathered from the members' own records, and the series may have further members that aren't given here. A pair of members is compared in the methods that have both. The methods disagree on it if two put it in opposite orders, each by more than any stated margin, and it's otherwise too close to tell if one is within that margin. Signs are counted likewise. A percentage is null where the mean size is within the margin. Agreement between methods doesn't show that they're right.", "quantities": [{"quantity": "the boundary's energy, in J/m²", "methods_and_checks": [{"for": ["Co"], "about": "DFT at 0 K in the DFT code, on the lowest form that a search with potentials found, but for any that was set aside. The parted faces keep the boundary's repeat, with no larger reconstruction, and may keep part of the boundary. This sort missed its lab check, of clean boundaries in metals. The median of three of our higher-energy boundaries stood for a polycrystal. The energies were measured hot, and ours are at 0 K. Works of separation are unchecked."}, {"for": ["Ru"], "about": "DFT at 0 K in the DFT code, on the lowest form that a search with potentials found, but for any that was set aside. r²SCAN relaxed it, and PBEsol and RPBE are single points, scaled to their own bulk volumes. The parted faces keep the boundary's repeat, with no larger reconstruction, and may keep part of the boundary. This sort missed its lab check, of clean boundaries in metals. The median of three of our higher-energy boundaries stood for a polycrystal. The energies were measured hot, and ours are at 0 K. Works of separation are unchecked."}], "members": [{"member": "Co"}, {"member": "Ru", "note": "Few or none of the search's random starts led straight to this form, so a lower one may well exist. With all its atoms free, the cleaved cell's thin grains or its second boundary changed, and r²SCAN's work of separation was 5.19 J/m². So the half of it around that boundary was held, which can leave the work a few per cent high. ", "r²SCAN": 1.654, "PBEsol": 1.731, "RPBE": 1.499}]}, {"quantity": "the work of separation, in J/m²", "methods_and_checks": [{"for": ["Co"], "about": "DFT at 0 K in the DFT code, on the lowest form that a search with potentials found, but for any that was set aside. The parted faces keep the boundary's repeat, with no larger reconstruction, and may keep part of the boundary. This sort missed its lab check, of clean boundaries in metals. The median of three of our higher-energy boundaries stood for a polycrystal. The energies were measured hot, and ours are at 0 K. Works of separation are unchecked."}, {"for": ["Ru"], "about": "DFT at 0 K in the DFT code, on the lowest form that a search with potentials found, but for any that was set aside. r²SCAN relaxed it, and PBEsol and RPBE are single points, scaled to their own bulk volumes. The parted faces keep the boundary's repeat, with no larger reconstruction, and may keep part of the boundary. This sort missed its lab check, of clean boundaries in metals. The median of three of our higher-energy boundaries stood for a polycrystal. The energies were measured hot, and ours are at 0 K. Works of separation are unchecked."}], "members": [{"member": "Co"}, {"member": "Ru", "note": "Few or none of the search's random starts led straight to this form, so a lower one may well exist. With all its atoms free, the cleaved cell's thin grains or its second boundary changed, and r²SCAN's work of separation was 5.19 J/m². So the half of it around that boundary was held, which can leave the work a few per cent high. ", "r²SCAN": 5.25, "PBEsol": 5.67, "RPBE": 4.41}]}, {"quantity": "the excess volume, in Å³/Å²", "methods_and_checks": [{"for": ["Co"], "about": "DFT at 0 K in the DFT code, on the lowest form that a search with potentials found, but for any that was set aside. The parted faces keep the boundary's repeat, with no larger reconstruction, and may keep part of the boundary. This sort missed its lab check, of clean boundaries in metals. The median of three of our higher-energy boundaries stood for a polycrystal. The energies were measured hot, and ours are at 0 K. Works of separation are unchecked."}, {"for": ["Ru"], "about": "DFT at 0 K in the DFT code, on the lowest form that a search with potentials found, but for any that was set aside. r²SCAN relaxed it, and PBEsol and RPBE are single points, scaled to their own bulk volumes. The parted faces keep the boundary's repeat, with no larger reconstruction, and may keep part of the boundary. This sort missed its lab check, of clean boundaries in metals. The median of three of our higher-energy boundaries stood for a polycrystal. The energies were measured hot, and ours are at 0 K. Works of separation are unchecked."}], "members": [{"member": "Co"}, {"member": "Ru", "note": "Few or none of the search's random starts led straight to this form, so a lower one may well exist. With all its atoms free, the cleaved cell's thin grains or its second boundary changed, and r²SCAN's work of separation was 5.19 J/m². So the half of it around that boundary was held, which can leave the work a few per cent high. ", "r²SCAN": 0.18}]}]}